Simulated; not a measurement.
{"material": "amorphous Si₄₂Al₃₈Y₂₀ oxide", "family": "silicate, aluminate and oxynitride glasses", "design": {"Al": 38, "Mg": 0, "Sr": 0, "La": 0, "Y": 20, "Sc": 0, "Ta": 0, "Ti": 0, "nitrogen": 0}, "nominal_atomic_percent": {"Si": 15.5, "Al": 14.02, "Y": 7.38, "O": 63.1}, "method": "A learned potential (a NEP fitted to r²SCAN) cooled 16 melts of about 400 atoms from 3660 K at 7 K/ps in LAMMPS. Anions were kept from pairing in the melts, and any percentage of N in the name is of the anions. The densities and neighbours are the potential's, at 300 K, over the 16 that stayed amorphous. The mean coordination counts the anions around a cation, which lie within 2.4 Å of Al, 2.1 Å of Si and 3 Å of Y. The neighbours are counted in the same way. The rest are means over small cells, which the potential quenched faster. r²SCAN in the DFT code relaxed the atoms without spin, in a cell whose volume the potential had set, and HSE06 was run on the result. A gap lies between a cell's highest filled and lowest empty levels at Γ, so tail and defect states count. The formation energy is from the elements' crystals and O₂ and N₂ molecules, with no correction. The quench is many orders of magnitude faster than any real melt's, and the glass has no hydrogen or pores, so a deposited film may be denser or lighter. This composition may crystallise or unmix when it is really melted.", "check_against_measurements": {"summary": "This method's density was compared with 56 measurements on bulk silicate, aluminate and oxynitride glasses, of which 23 were new after the potential's last refit. It was 4% low on average and 11% low at worst, in the only glass with Ta, and a change between two glasses was off by 3.7% (root mean square). Only one glass had Ti, and every one with nitrogen also had Mg, Sr, Sc, Y or La. The number density is the same quantity over the known mean mass, so it has the same errors. No deposited film was compared, and nor was any gap, formation energy or coordination number.", "properties": {"density": {"bar": "met", "least_change_taken_as_resolved": "8%"}, "number density": {"bar": "met", "least_change_taken_as_resolved": "8%"}}}, "density_g_per_cm3": {"mean": 3.074, "standard_error": 0.013}, "atoms_per_nm3": {"mean": 74.66, "standard_error": 0.321}, "mean_coordination": {"mean": 4.605, "standard_error": 0.013}, "formation_energy_ev_per_atom": {"mean": -3.164, "standard_error": 0.007}, "r2scan_gap_ev": {"mean": 4.516, "standard_error": 0.094}, "hse06_gap_ev": {"mean": 5.601, "standard_error": 0.095}, "each_glass_density_g_per_cm3": [3.151, 3.184, 3.098, 3.075, 3.098, 3.121, 3.054, 2.996, 2.983, 3.05, 3.132, 3.061, 3.042, 3.039, 3.043, 3.059], "neighbours": {"Al": {"O": {"number": 4.237, "distance_angstrom": 1.797}}, "Si": {"O": {"number": 4.005, "distance_angstrom": 1.633}}, "Y": {"O": {"number": 6.564, "distance_angstrom": 2.382}}}, "small_cells": {"asked": 6, "relaxed": 6, "with_hse06": 6, "whose_relaxation_ended_early": 0, "with_crystalline_order": 0}, "run_times": ["a learned potential's quench at 7 K/ps in LAMMPS, 4 melts to a run, 4 runs (401 atoms): 3,963 to 4,895 s each on 4 vCPUs (AMD EPYC).", "a learned potential's quench of 6 small cells in LAMMPS (81 atoms): 227 s on 4 vCPUs (AMD EPYC).", "r²SCAN relaxation, 6 runs (76 to 81 atoms): 28 to 68 s each on 16 vCPUs (AMD EPYC, Intel Xeon).", "r²SCAN single point, 6 runs (76 to 81 atoms): 9 to 11 s each on 16 vCPUs (AMD EPYC).", "HSE06 single point, 6 runs (76 to 81 atoms): 15 to 58 s each on 16 vCPUs (AMD EPYC, Intel Xeon)."]}